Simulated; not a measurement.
{"formula": "VMnB4", "space_group": "P6/mmm", "property": "Bader charges", "method": {"name": "r²SCAN, with Bader's analysis of the density", "program": "our DFT code", "known_error": "In our tests on over 100 crystals, our DFT code's and VASP's mean charges of an element differed by 0.01 e in the median, and by about 0.3 e at most, in perchlorates, where our DFT code's match a calculation with all the electrons."}, "notes": ["A Bader charge is not an oxidation state: in a salt it's usually smaller, and in an alloy it also counts how the atoms share the space.", "Our own script averages the atoms' charges, and gives any maximum of the density on a bond between two like atoms of a non-metal or metalloid to those atoms.", "Electrons between the atoms, as in an electride, count as an atom's unless the density has a maximum there.", "The remaining notes are on the crystal's structure and ground state.", "r²SCAN can give a metal moments that are too large, or that the real one lacks, and can choose the wrong order."], "structure": {"cell": {"a": 2.983, "c": 6.044}, "sites": [["V", "1a", 0, 0, 0], ["Mn", "1b", 0, 0, 0.5], ["B", "4h", "1/3", "2/3", 0.2501]], "relaxed_in": "r²SCAN", "starting_structure": "a calculated one from the Open Quantum Materials Database"}, "values": {"mean_charges_e": {"V": 1.34, "Mn": 0.96, "B": -0.57}, "mean_basin_volumes_Å3": {"V": 8.0, "Mn": 8.4, "B": 7.6}}, "ground_state": {"method": "r²SCAN", "program": "our DFT code", "energy_above_hull_meV_per_atom": 24, "magnetic_order": "ferrimagnetic"}, "run_times": {"this_property": ["Our DFT code, r²SCAN single point with Bader charges (6 atoms, 2,312 k-points, spin-polarised): 28 s on 4 vCPUs (AMD EPYC)."]}}